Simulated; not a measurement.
{"material": "amorphous ScTaO₄ on monolayer MoS₂", "family": "amorphous insulators on monolayer channels", "design": {"channel": "MoS2", "host": "Ta", "guest": "Sc", "share": 0.5, "nitrogen": 0}, "what": "one periodic stack of amorphous ScTaO₄ and monolayer MoS₂, with two interfaces", "formula": "Mo12Sc19Ta19H8O80S24", "method": "A stack is periodic, with one perfect trigonal prismatic sheet of 12 formula units between the two faces of a film of the insulator. The film was melted and quenched alone by the learned potential PET-MAD, with every mass set to 25 u, and four hydrogens on each face, which extra anions balance (two H₂O in an oxide). Restraints kept it within 21 Å, the anions apart, and each hydrogen on an anion near its face. That potential, with D3's dispersion, laid the sheet on the film and set the stack's height. Then r²SCAN+rVV10 relaxed its atoms for up to about eight steps at Γ, and r²SCAN at one other k-point lined up the sheet and the film's middle by the potentials at their atoms. The insulator's edges are medians over 6 cells of the glass alone, which PET-MAD quenched and r²SCAN relaxed. They are from PBE0 with 1/ε∞ of exact exchange, in one snapshot of PET-MAD's zero-point and 300 K vibrations. The sheet is cut from the 2H crystal, as r²SCAN+rVV10 relaxes that. Its edges are the free sheet's in HSE06, each moved as spin–orbit coupling moves r²SCAN's. The code is our DFT code, but for the crystal, the spin–orbit shifts and the glass's ε∞, which are VASP's.", "check_against_measurements": {"summary": "This method failed its check, against 20 barriers for holes by photoemission on MoS₂ and WS₂ of one or more layers. A change of insulator was 1.31 eV off (root mean square), where 0.5 was allowed and predicting no change gives 1.28. The values were 1.0 eV off, and the worst, one each of TiO₂ and ZnO, 2.5 eV. Three changes of channel on silica were 0.95 eV off, against 0.57. Six conduction edges by internal photoemission were from 0.4 eV too low to 1.4 eV too high. These figures are from before hydrogen was tethered to the anions in the melt. The channel's gap, which the barrier for electrons subtracts, is unchecked, as are the density, the permittivity and the bonds.", "properties": {}}, "caveats": ["The barriers rest on the dipoles of the film's faces, which the potential and the assumed amount of hydrogen set, and the standard errors leave that out. The potential feels no long-range field, and nothing keeps a film unpolarised. So a stack's barriers are for the film's middle, between faces whose own can differ by 2 eV. An insulator that is grown on a sheet may meet it quite differently, and its screening of the sheet's gap isn't included.", "A stack has a gap if r²SCAN gives it over 0.3 eV at its one k-point. The others are averaged in, and the mean is unsound if they are the majority.", "By our own rule, a cell is partly crystallised if its cations' strongest Bragg peak is over half a perfect crystal's. Glassy ones have 0.15 to 0.4 of it, and some lie between.", "The hybrid's gaps of these glasses can miss those of real films by about 2 eV either way. Silica's is 9.9 eV against a measured 8.9 (Afanas'ev and Stesmans, 2000).", "The quick quench leaves defects in some films, such as molecules of water, or silicon with under four anions."], "this_stack": {"electron_barrier_ev": 1.404, "hole_barrier_ev": 2.255, "r2scan_gap_at_one_k_point_ev": 2.119}, "mean_of_all_stacks": {"electron_barrier_ev": 1.672, "hole_barrier_ev": 1.987, "percent_with_a_gap": 100.0}, "partly_crystallised": false, "strongest_bragg_peak_of_the_cations": 0.358, "closest_pair_across_without_hydrogen": {"atoms": "S–O", "angstrom": 2.96}, "hydrogens_on_no_anion": 0, "quench_ps": 14.1, "structure_from_learned_potential": {"lattice_angstrom": [[11.0, 0.0, 0.0], [-5.5, 9.526, 0.0], [0.0, 0.0, 24.734]], "sites_fractional": [["Mo", 0.1634, 0.6644, 0.0646], ["S", 0.8303, 0.3318, 0.0026], ["S", 0.8301, 0.3312, 0.1279], ["Mo", 0.3302, 0.9985, 0.0642], ["S", 0.9965, 0.6643, 0.002], ["S", 0.9982, 0.6662, 0.1277], ["Mo", 0.1629, 0.1659, 0.0651], ["S", 0.8297, 0.8315, 0.0021], ["S", 0.8321, 0.8336, 0.1279], ["Mo", 0.3299, 0.4983, 0.0657], ["S", 0.9967, 0.1655, 0.0019], ["S", 0.9961, 0.1651, 0.1279], ["Mo", 0.4977, 0.8323, 0.0649], ["S", 0.1636, 0.4974, 0.0021], ["S", 0.1627, 0.4986, 0.128], ["Mo", 0.4981, 0.3327, 0.0657], ["S", 0.1631, 0.0009, 0.0024], ["S", 0.1648, 0.9993, 0.1266], ["Mo", 0.6646, 0.6654, 0.0657], ["S", 0.3316, 0.3327, 0.0028], ["S", 0.3303, 0.3319, 0.1285], ["Mo", 0.8305, 0.9989, 0.0648], ["S", 0.4971, 0.6639, 0.0032], ["S", 0.4973, 0.6662, 0.1283], ["Mo", 0.6645, 0.1651, 0.0649], ["S", 0.3304, 0.8313, 0.0016], ["S", 0.3302, 0.8325, 0.1272], ["Mo", 0.8311, 0.4981, 0.0655], ["S", 0.4978, 0.1669, 0.0022], ["S", 0.497, 0.1644, 0.1276], ["Mo", 0.9972, 0.8321, 0.0645], ["S", 0.6652, 0.4993, 0.0032], ["S", 0.6648, 0.4989, 0.1287], ["Mo", 0.9964, 0.3314, 0.065], ["S", 0.6641, 0.9986, 0.0019], ["S", 0.6642, 0.9991, 0.1276], ["Sc", 0.5544, 0.8885, 0.5616], ["Sc", 0.254, 0.4161, 0.5695], ["Ta", 0.0691, 0.6071, 0.3875], ["O", 0.4065, 0.6581, 0.5535], ["O", 0.9777, 0.1835, 0.5216], ["O", 0.3254, 0.1035, 0.33], ["O", 0.3727, 0.5791, 0.6647], ["O", 0.53, 0.6969, 0.8826], ["O", 0.3074, 0.1193, 0.7735], ["Ta", 0.8008, 0.8421, 0.5173], ["O", 0.8089, 0.1266, 0.748], ["O", 0.423, 0.4013, 0.7886], ["O", 0.0764, 0.6735, 0.6437], ["O", 0.8885, 0.4232, 0.8723], ["O", 0.9231, 0.4519, 0.4373], ["Sc", 0.0436, 0.1782, 0.6906], ["Sc", 0.9014, 0.2114, 0.5923], ["O", 0.603, 0.4563, 0.8795], ["O", 0.3032, 0.3761, 0.8775], ["O", 0.8973, 0.4191, 0.77], ["O", 0.9679, 0.8748, 0.5592], ["O", 0.0421, 0.2441, 0.4213], ["O", 0.9105, 0.7914, 0.7143], ["O", 0.9242, 0.9467, 0.4579], ["O", 0.7715, 0.8599, 0.7954], ["Ta", 0.912, 0.0654, 0.8218], ["Sc", 0.2234, 0.2412, 0.8089], ["Sc", 0.6069, 0.3959, 0.6133], ["O", 0.7281, 0.6682, 0.4916], ["O", 0.677, 0.9004, 0.4931], ["O", 0.1369, 0.9804, 0.2415], ["O", 0.5337, 0.6535, 0.7874], ["O", 0.0986, 0.0231, 0.6629], ["Sc", 0.2243, 0.3609, 0.3747], ["Sc", 0.1242, 0.943, 0.7352], ["O", 0.4806, 0.8623, 0.6372], ["O", 0.1048, 0.0035, 0.3905], ["O", 0.8377, 0.327, 0.5341], ["Ta", 0.4801, 0.5108, 0.856], ["O", 0.686, 0.799, 0.6844], ["Ta", 0.5619, 0.6383, 0.6302], ["Sc", 0.2636, 0.1497, 0.6095], ["O", 0.652, 0.398, 0.5285], ["Ta", 0.9614, 0.5245, 0.6007], ["Ta", 0.54, 0.6011, 0.4167], ["O", 0.4388, 0.9703, 0.3867], ["O", 0.6885, 0.0955, 0.576], ["O", 0.721, 0.6128, 0.6197], ["O", 0.0245, 0.0411, 0.8675], ["O", 0.935, 0.514, 0.3304], ["O", 0.957, 0.6287, 0.5367], ["O", 0.4934, 0.9817, 0.5048], ["Sc", 0.7931, 0.5247, 0.4716], ["O", 0.2543, 0.5574, 0.7782], ["O", 0.6903, 0.8114, 0.585], ["O", 0.1939, 0.9765, 0.4798], ["O", 0.2639, 0.2387, 0.5331], ["O", 0.4334, 0.2608, 0.669], ["O", 0.3185, 0.9706, 0.695], ["Ta", 0.6128, 0.1876, 0.5266], ["Ta", 0.5775, 0.8436, 0.8277], ["Ta", 0.128, 0.8305, 0.5283], ["O", 0.1649, 0.7721, 0.3408], ["O", 0.6136, 0.4774, 0.4247], ["Sc", 0.7225, 0.4057, 0.8294], ["O", 0.249, 0.7548, 0.5503], ["Ta", 0.454, 0.1558, 0.7225], ["O", 0.9396, 0.8842, 0.3166], ["Sc", 0.1168, 0.1349, 0.4705], ["O", 0.7295, 0.0142, 0.8566], ["Sc", 0.3342, 0.078, 0.4106], ["O", 0.1587, 0.8125, 0.7839], ["O", 0.297, 0.2491, 0.4255], ["O", 0.7074, 0.7765, 0.3907], ["O", 0.1517, 0.6341, 0.871], ["Sc", 0.888, 0.8726, 0.641], ["O", 0.4235, 0.519, 0.3601], ["O", 0.5673, 0.5482, 0.7023], ["Ta", 0.9314, 0.2886, 0.4681], ["O", 0.4454, 0.7343, 0.4376], ["O", 0.4907, 0.1869, 0.5788], ["O", 0.589, 0.1991, 0.8716], ["Sc", 0.4513, 0.3426, 0.4875], ["O", 0.0334, 0.2668, 0.8226], ["Ta", 0.3659, 0.5112, 0.7365], ["O", 0.1595, 0.2632, 0.622], ["O", 0.1736, 0.5213, 0.3822], ["O", 0.9255, 0.6906, 0.4126], ["O", 0.1694, 0.7157, 0.457], ["O", 0.225, 0.9463, 0.5878], ["O", 0.036, 0.0655, 0.7625], ["Sc", 0.5745, 0.9544, 0.4372], ["Sc", 0.2849, 0.829, 0.636], ["Sc", 0.061, 0.4635, 0.8207], ["O", 0.7934, 0.4054, 0.6423], ["O", 0.1515, 0.2263, 0.3126], ["Ta", 0.2364, 0.8163, 0.8494], ["O", 0.7575, 0.5823, 0.7911], ["O", 0.4318, 0.8817, 0.8534], ["O", 0.5396, 0.8858, 0.7585], ["O", 0.1616, 0.4626, 0.4951], ["Ta", 0.7998, 0.2788, 0.718], ["O", 0.9463, 0.301, 0.6721], ["O", 0.2181, 0.3237, 0.7315], ["O", 0.6122, 0.1346, 0.6869], ["Ta", 0.9055, 0.8411, 0.3892], ["Ta", 0.2963, 0.6505, 0.4912], ["Sc", 0.6438, 0.9614, 0.6915], ["O", 0.5038, 0.1943, 0.4626], ["O", 0.7482, 0.1571, 0.4491], ["O", 0.8669, 0.0452, 0.6431], ["Ta", 0.1457, 0.0559, 0.3122], ["O", 0.417, 0.5073, 0.4755], ["O", 0.0713, 0.4456, 0.5897], ["O", 0.6237, 0.2792, 0.7632], ["Ta", 0.7298, 0.7002, 0.7482], ["O", 0.185, 0.9234, 0.8925], ["O", 0.4612, 0.4575, 0.5922], ["H", 0.3812, 0.9054, 0.3588], ["H", 0.0473, 0.9145, 0.2263], ["H", 0.8461, 0.4291, 0.3332], ["H", 0.1379, 0.7658, 0.3034], ["H", 0.9106, 0.4596, 0.9085], ["H", 0.5568, 0.2016, 0.9078], ["H", 0.613, 0.1254, 0.8714], ["H", 0.1214, 0.9618, 0.8871]]}, "structure_after_r2scan": {"lattice_angstrom": [[11.0, 0.0, 0.0], [-5.5, 9.526, 0.0], [0.0, 0.0, 24.734]], "sites_fractional": [["Mo", 0.1766, 0.7174, 0.0602], ["S", 0.844, 0.3854, 0.9986], ["S", 0.8435, 0.3839, 0.1239], ["Mo", 0.3432, 0.0509, 0.0592], ["S", 0.0087, 0.7156, 0.9972], ["S", 0.011, 0.7197, 0.1234], ["Mo", 0.1774, 0.2186, 0.0593], ["S", 0.8417, 0.8834, 0.9967], ["S", 0.8452, 0.8854, 0.1231], ["Mo", 0.3442, 0.5516, 0.0608], ["S", 0.0101, 0.2185, 0.9965], ["S", 0.0112, 0.2172, 0.1231], ["Mo", 0.5103, 0.8845, 0.0605], ["S", 0.1777, 0.5506, 0.9975], ["S", 0.1772, 0.5515, 0.1237], ["Mo", 0.5107, 0.3847, 0.0602], ["S", 0.177, 0.0523, 0.9958], ["S", 0.1773, 0.0518, 0.1213], ["Mo", 0.6768, 0.7181, 0.0607], ["S", 0.3456, 0.3867, 0.9971], ["S", 0.3434, 0.3836, 0.1233], ["Mo", 0.8439, 0.0513, 0.0598], ["S", 0.5103, 0.7182, 0.9977], ["S", 0.5105, 0.7184, 0.124], ["Mo", 0.6766, 0.2171, 0.0605], ["S", 0.3437, 0.8832, 0.9968], ["S", 0.343, 0.8852, 0.1231], ["Mo", 0.8433, 0.5516, 0.0611], ["S", 0.511, 0.2181, 0.9969], ["S", 0.5089, 0.2165, 0.1231], ["Mo", 0.0102, 0.8847, 0.0591], ["S", 0.6777, 0.5522, 0.9976], ["S", 0.6761, 0.5509, 0.1239], ["Mo", 0.011, 0.3844, 0.0607], ["S", 0.6766, 0.0511, 0.997], ["S", 0.6776, 0.051, 0.1234], ["Sc", 0.5495, 0.8892, 0.5608], ["Sc", 0.2358, 0.3948, 0.5839], ["Ta", 0.0892, 0.6068, 0.3957], ["O", 0.4397, 0.6485, 0.5527], ["O", 0.9663, 0.1633, 0.5235], ["O", 0.3495, 0.1238, 0.3354], ["O", 0.3454, 0.5342, 0.6557], ["O", 0.5268, 0.6539, 0.8756], ["O", 0.2814, 0.0794, 0.775], ["Ta", 0.8163, 0.8652, 0.5183], ["O", 0.7857, 0.1032, 0.7491], ["O", 0.4044, 0.3651, 0.7792], ["O", 0.0683, 0.6584, 0.6453], ["O", 0.8618, 0.3697, 0.8702], ["O", 0.9458, 0.4659, 0.4467], ["Sc", 0.0067, 0.1372, 0.698], ["Sc", 0.898, 0.1895, 0.5977], ["O", 0.571, 0.3914, 0.8806], ["O", 0.2954, 0.3502, 0.869], ["O", 0.8707, 0.3935, 0.7701], ["O", 0.972, 0.9141, 0.5653], ["O", 0.0616, 0.2577, 0.4281], ["O", 0.8786, 0.7462, 0.7151], ["O", 0.9317, 0.9477, 0.454], ["O", 0.7413, 0.8251, 0.7908], ["Ta", 0.8855, 0.0226, 0.8253], ["Sc", 0.2067, 0.2104, 0.8053], ["Sc", 0.5907, 0.3897, 0.6253], ["O", 0.7435, 0.6868, 0.493], ["O", 0.6937, 0.9261, 0.4959], ["O", 0.172, 0.0434, 0.2409], ["O", 0.4978, 0.6179, 0.7781], ["O", 0.0708, 0.9867, 0.6684], ["Sc", 0.2594, 0.3767, 0.3881], ["Sc", 0.098, 0.9004, 0.7369], ["O", 0.4757, 0.8326, 0.6374], ["O", 0.1263, 0.0186, 0.3936], ["O", 0.8519, 0.3297, 0.5427], ["Ta", 0.478, 0.4716, 0.8473], ["O", 0.6527, 0.7617, 0.6831], ["Ta", 0.5483, 0.6324, 0.619], ["Sc", 0.213, 0.1011, 0.6095], ["O", 0.6741, 0.4103, 0.5338], ["Ta", 0.9498, 0.508, 0.6029], ["Ta", 0.5657, 0.6161, 0.4154], ["O", 0.4491, 0.9759, 0.3913], ["O", 0.6863, 0.0926, 0.5807], ["O", 0.7136, 0.6143, 0.613], ["O", 0.9703, 0.9841, 0.8742], ["O", 0.9826, 0.5071, 0.3351], ["O", 0.9801, 0.6428, 0.5395], ["O", 0.5049, 0.9985, 0.5054], ["Sc", 0.8011, 0.5376, 0.4762], ["O", 0.22, 0.5149, 0.7682], ["O", 0.6905, 0.8147, 0.5837], ["O", 0.2012, 0.9678, 0.4825], ["O", 0.2543, 0.225, 0.5392], ["O", 0.3909, 0.2189, 0.6688], ["O", 0.2978, 0.9346, 0.6976], ["Ta", 0.6255, 0.2, 0.5322], ["Ta", 0.5503, 0.8051, 0.8255], ["Ta", 0.1631, 0.8135, 0.5244], ["O", 0.1951, 0.7792, 0.3526], ["O", 0.6244, 0.484, 0.4312], ["Sc", 0.6987, 0.3642, 0.8293], ["O", 0.2968, 0.7557, 0.5495], ["Ta", 0.4264, 0.1241, 0.722], ["O", 0.981, 0.8959, 0.3165], ["Sc", 0.1221, 0.1293, 0.4742], ["O", 0.6988, 0.9748, 0.8563], ["Sc", 0.3515, 0.0885, 0.4163], ["O", 0.1323, 0.7657, 0.7831], ["O", 0.3099, 0.2514, 0.4344], ["O", 0.7368, 0.7721, 0.3847], ["O", 0.1191, 0.587, 0.8695], ["Sc", 0.8626, 0.8419, 0.6406], ["O", 0.4524, 0.5304, 0.3589], ["O", 0.5516, 0.5088, 0.6922], ["Ta", 0.9463, 0.2929, 0.4749], ["O", 0.4833, 0.7465, 0.44], ["O", 0.5037, 0.1967, 0.5833], ["O", 0.5777, 0.1476, 0.8639], ["Sc", 0.4546, 0.3496, 0.4992], ["O", 0.0147, 0.2257, 0.8225], ["Ta", 0.3389, 0.4731, 0.7302], ["O", 0.1123, 0.2199, 0.6235], ["O", 0.2159, 0.5414, 0.4047], ["O", 0.9555, 0.6959, 0.4153], ["O", 0.2027, 0.7194, 0.4613], ["O", 0.2248, 0.918, 0.5897], ["O", 0.013, 0.023, 0.7673], ["Sc", 0.5925, 0.9734, 0.4398], ["Sc", 0.2794, 0.8003, 0.6399], ["Sc", 0.0336, 0.4206, 0.8184], ["O", 0.7843, 0.3993, 0.6481], ["O", 0.1766, 0.252, 0.3236], ["Ta", 0.2044, 0.7697, 0.8496], ["O", 0.6931, 0.5388, 0.7973], ["O", 0.3971, 0.8232, 0.8547], ["O", 0.5157, 0.8598, 0.7586], ["O", 0.1667, 0.4532, 0.5091], ["Ta", 0.7732, 0.2535, 0.7173], ["O", 0.9236, 0.2735, 0.6748], ["O", 0.1926, 0.2829, 0.7289], ["O", 0.5876, 0.106, 0.6867], ["Ta", 0.9361, 0.8464, 0.3885], ["Ta", 0.3203, 0.628, 0.4887], ["Sc", 0.632, 0.9382, 0.6936], ["O", 0.5119, 0.2102, 0.4701], ["O", 0.7626, 0.1763, 0.4519], ["O", 0.8383, 0.0135, 0.6507], ["Ta", 0.1737, 0.0845, 0.3158], ["O", 0.406, 0.5031, 0.467], ["O", 0.0677, 0.4369, 0.601], ["O", 0.5992, 0.2579, 0.7592], ["Ta", 0.6955, 0.6601, 0.7443], ["O", 0.1502, 0.8765, 0.8918], ["O", 0.4563, 0.4391, 0.5857], ["H", 0.3822, 0.9045, 0.3667], ["H", 0.0953, 0.9669, 0.2226], ["H", 0.8938, 0.4499, 0.3179], ["H", 0.1685, 0.7768, 0.3154], ["H", 0.8775, 0.3888, 0.9084], ["H", 0.5403, 0.1507, 0.8989], ["H", 0.6223, 0.09, 0.8676], ["H", 0.0803, 0.9076, 0.8899]]}, "definitions": "The barrier for holes is the channel's valence edge less the insulator's, and that for electrons is the insulator's conduction edge less the channel's. By our own rule, the glass's valence edge passes over one filled level for every 20 anions, which in oxides usually puts it 0.2 to 0.7 eV under the highest, and with nitrogen can put it further. Its conduction edge passes over up to as many empty levels that are spread over fewer than ten atoms.", "run_times": ["r²SCAN and HSE06 on the channel in our DFT code, 2 runs (3 to 12 atoms): 8 to 30 s each on 16 vCPUs (AMD EPYC, Intel Xeon).", "melt, quench and vibrations of the glass with PET-MAD, 6 runs (102 atoms): 1,487 to 1,581 s each on 4 vCPUs (AMD EPYC).", "r²SCAN relaxation of the glass in our DFT code, 6 runs (102 atoms): 207 to 460 s each on 16 vCPUs (AMD EPYC).", "levels of the glass in our DFT code, once with HSE06 and twice with dielectric-dependent PBE0, 6 runs (102 atoms): 228 to 411 s each on 16 vCPUs (AMD EPYC).", "melt and quench of the film with PET-MAD, 16 runs (126 atoms): 1,460 to 3,200 s each on 4 vCPUs (AMD EPYC).", "relaxation of the sheet on the film with PET-MAD and D3, 16 runs (162 atoms): 313 to 910 s each on 4 vCPUs (AMD EPYC).", "r²SCAN+rVV10 relaxation of the stack in our DFT code, 15 runs (162 atoms): 59 to 222 s each on 16 vCPUs (AMD EPYC, Intel Xeon).", "r²SCAN+rVV10 relaxation of the stack in our DFT code, with no result as it stopped with an error, 2 runs: 212 to 232 s each on 16 vCPUs (Intel Xeon)."]}